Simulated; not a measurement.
{"formula": "AlH3", "space_group": "R-3c", "property": "elastic stiffness", "method": {"name": "r²SCAN, from the stresses under strains of about 1% with the atoms relaxed, at 0 K", "program": "dft", "known_error": "In our tests of r²SCAN on semiconductors and insulators without moments, the bulk modulus was typically 6% from the measured one (167 crystals), and the shear modulus 4%, mostly too high (57)."}, "notes": ["The constants are the independent ones, in Voigt's notation, with x along a and y in the plane of a and b.", "The first three moduli are a polycrystal's, as Hill's means of Reuss's and Voigt's bounds, and they give the sound speeds and the Debye temperature. The hydrostatic bulk modulus is a single crystal's, in the limit of zero pressure. The minimum conductivity is Cahill's estimate of what vibrations alone would carry in the same solid fully disordered, at high temperature, and isn't the crystal's.", "An elastically stable crystal can still have unstable vibrations.", "The remaining notes are on the crystal's structure and ground state.", "The gap in r²SCAN is typically 20 to 30% too narrow, by our tests."], "structure": {"cell": {"a": 4.434, "c": 11.761}, "sites": [["Al", "6b", 0, 0, 0], ["H", "18e", 0.3728, 0, 0.25]], "relaxed_in": "r²SCAN", "starting_structure": "a calculated one from the Materials Project"}, "values": {"bulk_modulus_GPa": 38.3, "shear_modulus_GPa": 49.0, "young_modulus_GPa": 103, "poisson_ratio": 0.05, "elastically_stable": true, "elastic_constants_GPa": {"C11": 89.2, "C12": -13.3, "C13": 21.7, "C33": 128, "C44": 59.6, "C14": -18.7}, "density_g_per_cm3": 1.49, "hydrostatic_bulk_modulus_GPa": 35.8, "bulk_modulus_bounds_GPa": [35.8, 40.8], "shear_modulus_bounds_GPa": [45.5, 52.5], "universal_anisotropy_index": 0.91, "bulk_over_shear_modulus": 0.78, "young_moduli_along_x_y_z_GPa": [78.1, 78.1, 116], "linear_compressibilities_along_x_y_z_per_TPa": [12.1, 12.1, 3.69], "longitudinal_sound_speed_km_per_s": 8.33, "transverse_sound_speed_km_per_s": 5.73, "mean_sound_speed_km_per_s": 6.24, "debye_temperature_K": 916, "minimum_lattice_thermal_conductivity_W_per_m_K": 2.7}, "measured": ["The measured bulk modulus is 45.3 GPa, at room temperature, by x-ray diffraction under pressure, on a powder (Ciezak-Jenkins, ARL-TR-5463, 2011).", "A bulk modulus that is fitted to volumes under pressure depends on how fast the fit lets it rise with pressure, and can be off by several per cent. At room temperature it also tends to lie below its value at 0 K.", "Measured: bulk modulus 40 GPa.", "Measured: bulk modulus 40 GPa (synchrotron powder XRD under pressure).", "Measured: density 1.48 g/cm³."], "ground_state": {"method": "r²SCAN", "program": "dft", "energy_above_hull_meV_per_atom": 0, "magnetic_order": "none"}, "run_times": {"this_property": ["r²SCAN relaxation in a fixed cell for the elastic constants, 4 runs (8 atoms, 320 k-points): from 5 s to 7 s (both of those: 4 steps) on 16 vCPUs (AMD EPYC), summing to 25 s.", "r²SCAN relaxation in a fixed cell for the elastic constants (8 atoms, 320 k-points, 1 step): 5 s on 4 vCPUs (AMD EPYC).", "Together these used 7.0 vCPU-minutes."]}}